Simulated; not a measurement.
{"material": "amorphous Al₆₆Mg₂₂Zr₁₂ oxide", "nominal_atomic_percent": {"Al": 26.94, "Mg": 8.98, "O": 59.18, "Zr": 4.9}, "how_its_cells_were_made": "The learned potential PET-MAD-S 1.6 cooled 6 melts of about 100 atoms (starting temperature 3100 to 3600 K) at 68 to 78 K/ps, with its pressure corrected to DFT's, to 45% of their starting temperature, and then to 300 K in a few ps. VASP, in r²SCAN+rVV10 without spin, then relaxed each glass's atoms and volume at 0 K. Springs kept the hot anions from pairing. So fast a quench leaves more disorder than a real glass has, and the composition may really crystallise or unmix.", "cells": 6, "density": {"method": "The volume that VASP's r²SCAN+rVV10 gave after the learned potential's quench.", "known_error": "It was 4% from the measured density (root mean square) in 45 oxide glasses and dense films.", "g_per_cm3": 3.44}, "thermal_conductivity": {"method": "Calculated by the harmonic theory of Allen and Feldman, in r²SCAN+rVV10 without spin, by our plane-wave PAW DFT code. That relaxed each cell's atoms again at its volume, to 0.003 eV/Å, and found its force constants by perturbation theory, at 500 eV and Γ. They were interpolated to 4×4×4 wavevectors, with the long-ranged forces of the Born charges. A mode's diffusivity sums its couplings to the others by the heat flux, and we gave that sum's delta function a Gaussian's standard deviation of 1.3 to 1.5 meV, which is four spacings of the lower half of the modes. The modes have Bose–Einstein statistics, and the structure is frozen at every temperature. Anharmonicity, the long free paths of sound waves, any electrons' heat and a film's interfaces are left out.", "known_error": "It usually reads low, and it failed its check on films. For about 55 bulk oxide glasses at room temperature, it gave a median 0.8 of the measured value, and 0.65 to 1.1 for eight in ten. About a quarter of those were measured as diffusivities, which we multiplied by our own heat capacities. For 19 oxide and nitride films the median was 0.8 too, but that range was 0.5 to 1.6, and it predicted the changes between one laboratory's films no better than assuming none. In–Zn and In–Ga–Zn oxides read 0.45 to 0.75, and no oxide of Hf or Zr could be checked. Other temperatures are nearly unchecked, and the cold values can be much lower still, as Si₃N₄'s was at 100 K.", "numerical_tests": "In tests on three to fourteen oxide cells each, other k-points, a higher cutoff or HSE06 moved the value at 300 K by under 2%. Twice the atoms moved Al₂O₃'s by 2%, and SiO₂'s by −1 ± 8%. VASP's force constants, with our own sum, agreed within 3% in two cells.", "at_300_k_w_per_m_k": 1.32, "its_standard_error_over_the_cells": 0.02, "by_cell_at_300_k_w_per_m_k": {"1": 1.29, "2": 1.36, "3": 1.38, "4": 1.28, "5": 1.31, "6": 1.32}, "thermal_diffusivity_at_300_k_mm2_per_s": 0.537, "by_temperature_w_per_m_k": {"100 K": 0.538, "150 K": 0.834, "200 K": 1.05, "250 K": 1.21, "300 K": 1.32, "400 K": 1.47, "500 K": 1.55, "600 K": 1.6}}, "minimum_thermal_conductivity": {"method": "Cahill and Pohl's formula, for comparison, with the speeds of sound from Voigt's averages of VASP's r²SCAN+rVV10 elastic constants. For those a learned potential proposed how the ions follow a strain.", "known_error": "For about 75 oxides and nitrides, the value at 300 K was a median 1.0 times the measured one, and 0.7 to 1.6 for eight in ten. Such cells' Young's moduli average about a fifth under the measured ones, so the speeds are probably a tenth low.", "longitudinal_and_transverse_speeds_km_per_s": [7.2, 3.94], "at_300_k_w_per_m_k": 1.3, "at_high_temperature_w_per_m_k": 1.7}, "thermodynamics": {"method": "Our harmonic sums over the same r²SCAN+rVV10 modes of our DFT code, at constant volume.", "known_error": "They weren't checked against measurements. They leave out anharmonicity, expansion, the glass transition and the configurational entropy.", "heat_capacity_j_per_g_k": {"100 K": 0.225, "150 K": 0.385, "200 K": 0.522, "250 K": 0.633, "300 K": 0.718, "400 K": 0.834, "500 K": 0.903, "600 K": 0.947}, "vibrational_entropy_at_300_k_j_per_k_and_mole_of_atoms": 14.6, "zero_point_energy_mev_per_atom": 84.7}, "vibrations": {"method": "Our sums over the same harmonic r²SCAN+rVV10 modes and Allen–Feldman diffusivities of our DFT code, with the cells pooled. A participation ratio is 1 where all atoms share a mode's energy equally.", "known_error": "They weren't checked against measurements. In four cells of various glasses, VASP's wavenumbers agreed within about 5 cm⁻¹ (root mean square). So small a cell describes the lowest band poorly, and overstates a localised mode's participation ratio.", "columns": ["per cent of the modes", "their mean diffusivity in mm²/s", "per cent of the conductivity at 300 K", "their mean participation ratio at Γ", "per cent of the infrared intensity at Γ, by the Born charges of every cell"], "by_wavenumber_per_cm": {"0 to 100": [3.2, 1.073, 9.5, 0.26, 0.9], "100 to 200": [12.4, 0.689, 22.4, 0.41, 3.6], "200 to 300": [15.9, 0.624, 24.2, 0.48, 7.1], "300 to 400": [14.9, 0.565, 18.5, 0.49, 11.5], "400 to 500": [13.3, 0.454, 11.5, 0.46, 13.1], "500 to 600": [11.0, 0.339, 6.0, 0.4, 17.1], "600 to 700": [10.2, 0.269, 3.6, 0.32, 17.3], "700 to 800": [9.0, 0.248, 2.3, 0.26, 16.0], "800 to 900": [7.4, 0.246, 1.5, 0.21, 9.9], "900 to 1000": [2.4, 0.235, 0.4, 0.1, 2.8], "1000 to 1100": [0.3, 0.066, 0.0, 0.02, 0.6]}}, "dielectric_response": {"method": "Perturbation theory in r²SCAN+rVV10 by our DFT code, on a shifted 2×2×2 mesh, with the ions' part from the harmonic modes at Γ. One soft mode can dominate that part in a cell, so these are medians over every cell.", "known_error": "These weren't themselves checked against measurements. In 356 oxide cells both constants were a median 2% above those of a method in VASP, whose static constant erred by about 25% against measured oxides. That one was 1.6 to 1.8 times too high for five of nine films with much La or Zr, and only 0.4 to 0.6 of the four highest measured constants, those of Nb₂O₅, SrTa₂O₆, LaLuO₃ and a bismuth borate.", "electronic_dielectric_constant": 3.04, "static_dielectric_constant": 11.0, "mean_born_charges_e": {"Al": 2.75, "Mg": 2.05, "O": -1.94, "Zr": 4.49}}, "run_times": ["r²SCAN+rVV10 relaxation, perturbation theory with a field and Allen–Feldman sums in our DFT code, 6 runs (98 to 103 atoms): 333 to 431 s each on 16 vCPUs (AMD EPYC)."]}